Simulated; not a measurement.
{"material": "amorphous SiO₂/largely crystalline HfO₂ with an oxide layer of 75% Tb and 25% Ti", "family": "dipole layers between amorphous silica and largely crystalline hafnia", "design": {"dopant": "Ti", "codopant": "Tb", "share": 75}, "added_cations_1e14_per_cm2": {"Tb": 5.44, "Ti": 1.81}, "method": "Learned potentials made this structure. NEP89 quenched the two films, and PET-MAD relaxed them, and then, with every mass set to 25 u, melted the middle of the stack at 5000 K, held it at 3200 K for 4.5 ps, cooled it to 1400 K in 9 ps and then to 100 K, and relaxed it. r²SCAN in our DFT code at 500 eV (PAW, Γ point, dipole correction) then relaxed it for up to 12 steps, towards 0.12 eV/Å. Atoms tagged 0 stayed where the potentials put them, and those tagged 2 moved as one body. The undoped stacks' and crystalline oxides' values were calculated beforehand in our DFT code, with the same PAW files. A threshold shift is the vacuum step of a blank, which is the same stack with a layer of HfO₂, less this stack's. The learned potential is poor for open 4f shells, so it melted Y in place of Tb, and only the DFT relaxation tells the two apart. There Tb is trivalent, with its 4f electrons held in the core, so their levels are left out of the gap.", "check_against_measurements": "This method missed its check: for six elements, differences between mean shifts were 0.32 V off, where 0.25 was allowed and predicting no change gives 0.44. That supports a large change's direction, and not its size. The other quantities are unchecked. No measured shift was compared for Tb. Measured with Ti alone, in other stacks: about +0.25 V for 1 nm of its oxide (Maeng et al., Applied Physics Letters 96, 082905, 2010).", "limits": "There is no silicon channel, gate metal or fixed charge, and the layer was put at the interface by hand. The potentials have no explicit long-range electrostatics. PET-MAD's energies favour large dipoles more than r²SCAN's do, so it probably exaggerates differences between layers. The slab's free faces can set its gap. The melt's height is fixed by an assumed volume for each oxide, which the added thickness mostly repeats.", "note": "This is one small glass. Its step scatters from glass to glass by 0.6 to 1.2 V, depending on the layer, so only the mean of many is a prediction. A state's shares are as our DFT code divides it among the atoms, and another division would give other shares.", "caution": "Some of these results are doubtful; see the notes after them.", "zero_of_the_shifts": "The blank only adds HfO₂ to HfO₂, which should shift nothing, yet its vacuum step lies 0.26 ± 0.05 V from that of the stack with no layer, for an unknown cause. So the zero of these shifts is unsure by about that much, and those from the blank were mostly more negative than the measured ones. This layer's mean shift is negative from the blank and positive from the stack with no layer, so the calculation doesn't show which way it moves a threshold.", "threshold_shift_of_all_cells_V": {"mean": -0.257, "standard_error": 0.068, "cells": 128, "mean_from_the_stack_with_no_layer": 0.008}, "r2SCAN": {"vacuum_step_hafnia_less_silica_eV": -0.923, "slab_gap_eV": 3.526, "highest_filled_state_shares": {"O": 0.95, "Si": 0.01, "Hf": 0.02, "Tb": 0.01, "Ti": 0.0}, "lowest_empty_state_shares": {"O": 0.22, "Si": 0.0, "Hf": 0.06, "Tb": 0.0, "Ti": 0.72}, "threshold_shift_V": -0.248, "largest_force_left_eV_per_angstrom": 0.33, "dopants": {"Tb": {"effective_coordination_number": 5.34, "oxygen_bond_angstrom": 2.283, "share_of_its_oxygens_on_Si": 0.35, "share_of_its_oxygens_on_Hf": 0.58}, "Ti": {"effective_coordination_number": 5.07, "oxygen_bond_angstrom": 1.93, "share_of_its_oxygens_on_Si": 0.0, "share_of_its_oxygens_on_Hf": 0.82}}, "Si_O_Si_bridges": 44, "oxygens_on_one_Si": 8, "O_O_bonds": 0}, "structure_from_the_learned_potentials": {"cell_angstrom": [10.5, 10.5, 29.0], "elements": "O O O O O Si Si O O O O O O O Si O O Si O O O Si Si Si Si O O Si O O O Si O Si O O O O O O O Si O O O Si O Si O O Si Si O O Si O Si O O Si Si O O O Si O Si O O Si O Si Hf Hf Hf Hf Hf O O O O Hf O O Hf O Hf Hf Hf O O O O Hf O Hf O O O O O O O O O O O O O O O Hf Hf O Hf O Hf O O O Hf O Hf O O O O Hf O Hf O Hf Hf Hf O O O O O O O O O Hf O O Tb O Ti O O O O O Ti O O Tb Tb Tb Tb O Tb O O", "tags": "111011110011111000011110100010110000011011011000010000010010110001100001212121212122212122111222111222212211211212212212111122111111212212212211111111111111111111111", "positions_angstrom": [[6.834, 6.054, 14.068], [2.154, 8.129, 10.763], [2.071, 4.329, 10.095], [6.349, 4.383, 5.798], [6.954, 8.835, 9.49], [5.347, 6.463, 13.543], [1.706, 8.208, 12.375], [5.017, 7.862, 14.332], [3.03, 7.819, 6.15], [0.044, 4.913, 8.528], [10.222, 0.499, 9.906], [6.594, 2.688, 12.926], [7.616, 9.522, 12.091], [7.404, 4.606, 11.37], [3.544, 1.063, 10.933], [4.617, 9.996, 6.318], [5.6, 1.878, 5.804], [1.66, 4.864, 8.584], [2.139, 3.711, 7.552], [2.644, 7.032, 13.004], [7.946, 7.088, 11.366], [7.248, 2.956, 11.456], [2.476, 9.074, 9.496], [7.954, 4.515, 6.062], [6.737, 6.047, 10.926], [3.749, 8.804, 8.499], [10.024, 2.492, 7.484], [2.183, 3.877, 5.931], [6.402, 2.639, 10.134], [4.959, 3.397, 7.877], [2.011, 9.652, 13.034], [1.836, 3.448, 11.47], [3.728, 3.622, 5.501], [8.817, 10.15, 6.198], [9.662, 0.844, 5.466], [1.021, 2.878, 5.336], [1.15, 9.013, 8.497], [4.25, 5.323, 13.93], [6.465, 6.347, 9.347], [2.187, 6.271, 7.989], [0.172, 7.764, 12.649], [2.63, 5.587, 13.722], [5.723, 0.973, 8.277], [9.435, 8.621, 10.055], [2.587, 0.06, 10.108], [6.803, 7.678, 8.349], [1.872, 5.429, 5.523], [10.202, 9.527, 8.98], [5.679, 7.827, 7.18], [4.738, 0.355, 11.693], [5.149, 3.364, 6.25], [10.038, 2.383, 5.856], [9.385, 9.998, 7.699], [8.171, 4.303, 7.677], [5.798, 0.552, 6.694], [3.918, 2.16, 9.808], [9.48, 3.697, 8.426], [8.848, 3.365, 5.316], [0.406, 2.684, 11.419], [4.233, 8.568, 6.985], [7.969, 8.682, 10.788], [9.066, 3.0, 9.759], [7.244, 10.468, 6.315], [8.555, 5.945, 5.545], [9.135, 7.288, 6.265], [1.999, 4.439, 12.716], [5.287, 2.323, 9.027], [8.223, 7.359, 7.624], [0.26, 7.228, 6.442], [1.817, 6.752, 6.478], [8.934, 8.699, 5.463], [9.755, 1.834, 10.668], [0.998, 1.285, 23.248], [5.328, 4.763, 19.568], [3.593, 3.036, 22.163], [2.476, 10.007, 18.235], [8.841, 6.535, 22.14], [3.877, 3.123, 19.986], [2.477, 4.784, 21.868], [3.719, 1.312, 18.239], [7.722, 4.786, 21.855], [5.233, 1.233, 19.591], [4.964, 3.04, 23.636], [7.406, 10.03, 23.673], [6.258, 1.284, 23.259], [0.858, 0.705, 17.578], [3.594, 6.537, 22.16], [4.739, 1.607, 16.276], [8.839, 10.035, 22.139], [2.15, 3.033, 23.684], [3.804, 9.93, 19.955], [3.9, 4.887, 18.146], [9.076, 10.357, 15.866], [6.258, 4.785, 23.256], [10.208, 3.035, 23.615], [1.003, 4.783, 23.25], [4.391, 1.43, 14.329], [1.81, 5.555, 15.077], [6.435, 8.115, 17.506], [5.003, 1.292, 21.678], [5.004, 8.286, 21.676], [7.407, 6.535, 23.671], [2.149, 6.536, 23.677], [9.123, 10.014, 19.932], [7.723, 8.285, 21.852], [10.25, 1.289, 21.658], [6.158, 3.079, 16.095], [9.229, 3.073, 20.036], [10.251, 8.289, 21.66], [8.951, 1.457, 18.056], [6.331, 9.966, 19.601], [6.26, 8.283, 23.255], [7.903, 6.504, 18.385], [7.406, 3.036, 23.673], [1.002, 8.286, 23.248], [3.91, 8.199, 17.893], [3.592, 10.038, 22.159], [4.962, 10.038, 23.631], [5.482, 6.448, 11.885], [2.148, 10.036, 23.68], [4.98, 8.775, 16.095], [9.075, 6.46, 20.025], [10.389, 1.244, 19.522], [9.104, 8.116, 18.032], [10.209, 6.536, 23.614], [4.962, 6.537, 23.636], [3.815, 6.617, 20.029], [10.465, 8.316, 19.541], [9.278, 4.958, 17.858], [2.524, 6.522, 18.448], [8.816, 2.932, 16.044], [10.469, 4.663, 19.493], [8.84, 3.036, 22.14], [7.478, 2.989, 17.734], [2.475, 1.288, 21.865], [10.251, 4.784, 21.662], [1.144, 10.061, 19.806], [2.478, 8.289, 21.867], [5.001, 4.79, 21.677], [3.07, 2.853, 16.514], [10.206, 10.041, 23.613], [7.722, 1.285, 21.862], [1.083, 6.466, 19.819], [5.221, 8.296, 19.537], [6.388, 2.98, 19.582], [6.058, 10.3, 15.548], [8.93, 7.017, 13.475], [3.418, 10.16, 16.2], [2.801, 3.298, 18.254], [6.29, 1.242, 17.761], [2.715, 2.097, 11.942], [8.459, 1.819, 11.675], [6.704, 4.893, 17.95], [6.388, 6.616, 19.773], [9.967, 1.255, 16.317], [1.201, 2.877, 19.305], [1.419, 8.226, 18.018], [7.841, 9.951, 17.86], [0.27, 4.297, 15.845], [7.427, 3.977, 14.565], [2.327, 0.906, 14.166], [9.34, 5.187, 14.424], [6.138, 0.434, 13.258], [0.653, 2.053, 15.079], [1.437, 4.825, 17.855]]}, "structure_after_r2SCAN": {"cell_angstrom": [10.5, 10.5, 29.0], "elements": "O O O O O Si Si O O O O O O O Si O O Si O O O Si Si Si Si O O Si O O O Si O Si O O O O O O O Si O O O Si O Si O O Si Si O O Si O Si O O Si Si O O O Si O Si O O Si O Si Hf Hf Hf Hf Hf O O O O Hf O O Hf O Hf Hf Hf O O O O Hf O Hf O O O O O O O O O O O O O O O Hf Hf O Hf O Hf O O O Hf O Hf O O O O Hf O Hf O Hf Hf Hf O O O O O O O O O Hf O O Tb O Ti O O O O O Ti O O Tb Tb Tb Tb O Tb O O", "tags": "111011110011111000011110100010110000011011011000010000010010110001100001212121212122212122111222111222212211211212212212111122111111212212212211111111111111111111111", "positions_angstrom": [[6.672, 6.207, 13.892], [2.105, 7.953, 10.653], [2.017, 4.316, 10.141], [6.349, 4.383, 5.798], [6.952, 8.811, 9.503], [5.247, 6.362, 13.136], [1.543, 8.03, 12.222], [4.767, 7.848, 13.518], [3.03, 7.819, 6.15], [0.044, 4.913, 8.528], [10.208, 0.438, 9.928], [6.531, 2.793, 12.757], [7.807, 9.402, 12.08], [7.615, 4.568, 11.199], [3.581, 1.026, 10.807], [4.617, 9.996, 6.318], [5.6, 1.878, 5.804], [1.66, 4.864, 8.584], [2.139, 3.711, 7.552], [2.394, 6.8, 12.87], [7.877, 7.038, 11.332], [7.257, 2.981, 11.333], [2.463, 9.005, 9.489], [7.954, 4.515, 6.062], [6.83, 5.926, 10.759], [3.749, 8.804, 8.499], [10.024, 2.492, 7.484], [2.183, 3.877, 5.931], [6.335, 2.719, 10.064], [4.959, 3.397, 7.877], [1.895, 9.456, 12.846], [1.795, 3.364, 11.482], [3.728, 3.622, 5.501], [8.817, 10.15, 6.198], [9.662, 0.844, 5.466], [1.021, 2.878, 5.336], [1.15, 9.013, 8.497], [4.21, 5.244, 13.75], [6.526, 6.282, 9.213], [2.187, 6.271, 7.989], [-0.004, 7.668, 12.484], [2.581, 5.47, 13.711], [5.723, 0.973, 8.277], [9.458, 8.522, 9.972], [2.558, -0.044, 10.177], [6.803, 7.678, 8.349], [1.872, 5.429, 5.523], [10.202, 9.527, 8.98], [5.679, 7.827, 7.18], [4.952, 0.391, 11.288], [5.149, 3.364, 6.25], [10.038, 2.383, 5.856], [9.385, 9.998, 7.699], [8.171, 4.303, 7.677], [5.798, 0.552, 6.694], [3.791, 2.12, 9.636], [9.48, 3.697, 8.426], [8.848, 3.365, 5.316], [0.371, 2.592, 11.429], [4.233, 8.568, 6.985], [8.027, 8.576, 10.741], [9.075, 2.943, 9.738], [7.244, 10.468, 6.315], [8.555, 5.945, 5.545], [9.135, 7.288, 6.265], [1.822, 4.234, 12.882], [5.231, 2.308, 9.0], [8.223, 7.359, 7.624], [0.26, 7.228, 6.442], [1.817, 6.752, 6.478], [8.934, 8.699, 5.463], [9.719, 1.768, 10.665], [0.788, 0.76, 22.418], [5.095, 4.316, 18.739], [3.382, 2.511, 21.333], [2.35, 9.456, 17.423], [8.63, 6.011, 21.31], [3.646, 2.668, 19.2], [2.266, 4.259, 21.038], [3.637, 0.824, 17.557], [7.511, 4.262, 21.025], [5.144, 0.699, 18.859], [4.753, 2.515, 22.807], [7.195, 9.505, 22.843], [6.047, 0.759, 22.429], [0.793, 0.213, 16.656], [3.383, 6.012, 21.33], [4.771, 1.199, 15.729], [8.628, 9.51, 21.309], [1.939, 2.508, 22.854], [3.617, 9.368, 19.143], [3.72, 4.298, 17.263], [8.996, 9.793, 14.953], [6.048, 4.26, 22.427], [9.997, 2.51, 22.785], [0.792, 4.258, 22.42], [4.443, 1.044, 13.827], [1.943, 5.541, 15.184], [6.294, 7.58, 16.781], [4.792, 0.767, 20.848], [4.793, 7.761, 20.846], [7.196, 6.011, 22.841], [1.938, 6.011, 22.847], [8.942, 9.473, 19.095], [7.512, 7.76, 21.022], [10.039, 0.764, 20.828], [6.08, 2.618, 15.596], [8.908, 2.561, 19.118], [10.04, 7.764, 20.83], [8.906, 0.886, 17.211], [6.143, 9.394, 18.819], [6.049, 7.758, 22.425], [7.724, 6.047, 17.615], [7.196, 2.512, 22.843], [0.791, 7.762, 22.418], [3.747, 7.661, 17.044], [3.381, 9.514, 21.33], [4.752, 9.514, 22.802], [5.426, 6.055, 11.556], [1.937, 9.511, 22.851], [4.868, 8.394, 15.393], [8.917, 6.018, 19.223], [10.271, 0.66, 18.713], [8.991, 7.583, 17.118], [9.998, 6.012, 22.784], [4.752, 6.012, 22.806], [3.615, 6.056, 19.124], [10.309, 7.763, 18.682], [9.119, 4.452, 17.146], [2.329, 5.95, 17.383], [8.699, 2.556, 15.386], [10.329, 4.136, 18.717], [8.629, 2.511, 21.31], [7.528, 2.538, 17.286], [2.264, 0.763, 21.035], [10.04, 4.259, 20.832], [0.973, 9.541, 18.969], [2.267, 7.764, 21.037], [4.79, 4.265, 20.847], [2.912, 2.237, 15.754], [9.996, 9.516, 22.784], [7.511, 0.76, 21.032], [0.91, 5.935, 18.844], [5.011, 7.733, 18.732], [6.165, 2.579, 18.893], [6.084, 9.895, 15.113], [8.803, 7.417, 13.632], [3.364, 9.741, 15.55], [2.613, 2.716, 17.523], [6.342, 0.808, 17.215], [2.755, 2.047, 11.851], [8.357, 1.72, 11.59], [6.585, 4.45, 17.118], [6.221, 6.096, 19.015], [9.809, 0.795, 15.485], [1.008, 2.288, 18.647], [1.257, 7.75, 17.167], [7.668, 9.452, 17.071], [0.074, 3.97, 15.16], [7.204, 4.076, 14.439], [2.284, 0.7, 13.955], [9.144, 5.337, 14.323], [6.343, 0.442, 12.911], [0.396, 1.786, 14.373], [1.236, 4.121, 17.138]]}, "notes_on_the_results": {"known_limit": "Where our DFT code holds a lanthanide's 4f shell in the core, it uses pslibrary's PAW files with an added f projector. That projector was set by agreement with VASP, so a repeat in VASP isn't wholly independent. "}, "run_times": ["melt and quench of 2 cells with the learned potential PET-MAD, 64 runs (165 atoms): 2,053 to 5,616 s each on 4 vCPUs (AMD EPYC, Intel Xeon).", "r²SCAN relaxation in our DFT code, 128 runs (165 atoms): 130 to 933 s each on 16 vCPUs (AMD EPYC, Intel Xeon).", "HSE06 single point in our DFT code, 4 runs (165 atoms): 661 to 766 s each on 16 vCPUs (AMD EPYC)."]}